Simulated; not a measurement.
{"material": "amorphous Zn₀.₆Mg₀.₄O₁ on 4H-SiC", "family": "amorphous insulators on GaN and silicon carbide", "design": {"channel": "4H-SiC", "host": "Zn", "guest": "Mg", "share": 0.4, "nitrogen": 0}, "what": "one cell of amorphous Zn₀.₆Mg₀.₄O₁", "formula": "Mg28Zn42O70", "method": "Quenched from the melt with the learned potential PET-MAD, which also gave the vibrations, and relaxed with its cell in r²SCAN (our DFT code). The gap with vibrations is from one snapshot, so its difference from the gap at rest is noisy. A gap is at Γ. It passes over one filled level for every 20 anions, and up to as many empty ones that are spread over fewer than ten atoms. The optical permittivity is from r²SCAN in VASP.", "check_against_measurements": {"summary": "Barriers for holes were compared with 18 photoemission values from three groups, mostly of simple oxides on GaN. A change of insulator within one group's values was 0.63 eV off, against 1.03 eV for predicting no change, but among the metal oxides alone it was hardly better than predicting no change. Barriers for electrons failed the same check (1.6 eV off, no better than no change), and oxynitrides, the interface's own dipole and the other properties are unchecked.", "properties": {"barrier for holes": {"bar": "missed, with an error in a change of 0.63 eV, where 0.5 was allowed and predicting no change gives 1.03", "least_change_taken_as_resolved": "0.65 eV"}}, "failed": {"barrier for electrons": "an error in a change of 1.63 eV, against a bar of 0.50 and 1.60 for predicting no change"}}, "known_limit": "Against 12 measured cases on GaN and SiC, ten of this method's conduction edges were within about 0.8 eV, as often high as low. MgO's was about 3 eV too low, and that of an oxide of Al and Ti 1.5 eV too high. So a change in the barrier for electrons between insulators was no better than predicting none.", "caveats": ["By our own rule, a cell is partly crystallised if its cations' strongest Bragg peak is over half a perfect crystal's. Glassy ones have 0.15 to 0.4 of it, and some lie between.", "The hybrid's gaps of these glasses can miss those of real films by about 2 eV either way. Silica's is 9.9 eV against a measured 8.9 (Afanas'ev and Stesmans, 2000), and MgO's barriers on GaN are 2.3 eV for holes and 0.1 for electrons, against a measured 1.2 and 2.8 (Supardan and colleagues, 2019)."], "quench_ps": 15.0, "partly_crystallised": false, "density_g_cm3": 4.323, "optical_permittivity_zz": 3.542, "gap_ev": {"r2scan": 1.885, "hse06": 3.05, "dielectric_dependent_pbe0": 4.082, "dielectric_dependent_pbe0_with_vibrations": 3.859}, "cations": {"Mg": {"anions_around": 4.571, "median_bond_angstrom": 2.016}, "Zn": {"anions_around": 3.714, "median_bond_angstrom": 1.965}}, "largest_force_left_ev_angstrom": 0.029, "structure_from_learned_potential": {"lattice_angstrom": [[12.075, 0.0, 0.0], [0.0, 12.075, 0.0], [0.0, 0.0, 12.075]], "sites_fractional": [["Zn", 0.6464, 0.6308, 0.2356], ["Mg", 0.0378, 0.0589, 0.5766], ["O", 0.3321, 0.4419, 0.7649], ["O", 0.0759, 0.1075, 0.9737], ["Mg", 0.3797, 0.2677, 0.0226], ["Zn", 0.2769, 0.0781, 0.1578], ["Mg", 0.3105, 0.7402, 0.0392], ["Mg", 0.5779, 0.6844, 0.7093], ["O", 0.1451, 0.2453, 0.8083], ["O", 0.5574, 0.2858, 0.3362], ["O", 0.2101, 0.4867, 0.5466], ["Zn", 0.5222, 0.1652, 0.8558], ["O", 0.5541, 0.0131, 0.888], ["O", 0.8969, 0.7156, 0.403], ["O", 0.8116, 0.7545, 0.6187], ["O", 0.7375, 0.3244, 0.1578], ["O", 0.5827, 0.6622, 0.5427], ["Zn", 0.6238, 0.3229, 0.0416], ["Zn", 0.5796, 0.0353, 0.6061], ["Zn", 0.5711, 0.7941, 0.4579], ["Mg", 0.1966, 0.0571, 0.3895], ["O", 0.8092, 0.9426, 0.2816], ["Mg", 0.7544, 0.6686, 0.4827], ["O", 0.2255, 0.327, 0.0272], ["Zn", 0.349, 0.4259, 0.6025], ["O", 0.0222, 0.4327, 0.6718], ["Zn", 0.951, 0.4932, 0.9237], ["Zn", 0.1758, 0.9075, 0.9631], ["O", 0.8874, 0.1071, 0.1124], ["Mg", 0.2203, 0.3122, 0.1937], ["Zn", 0.7107, 0.0064, 0.8547], ["O", 0.9607, 0.7342, 0.8441], ["O", 0.1092, 0.5155, 0.9008], ["Mg", 0.951, 0.7871, 0.5384], ["Zn", 0.8659, 0.2544, 0.5283], ["Zn", 0.8765, 0.4861, 0.3805], ["Zn", 0.5824, 0.7645, 0.9484], ["O", 0.1884, 0.0014, 0.5768], ["Mg", 0.806, 0.9553, 0.1196], ["Mg", 0.1108, 0.6796, 0.8586], ["Zn", 0.8599, 0.0167, 0.4052], ["Mg", 0.0471, 0.6812, 0.3701], ["Zn", 0.4877, 0.5514, 0.0342], ["O", 0.2195, 0.6467, 0.7385], ["Zn", 0.3986, 0.8467, 0.6409], ["Mg", 0.8338, 0.6884, 0.763], ["Zn", 0.8529, 0.4643, 0.6528], ["O", 0.2617, 0.9627, 0.8498], ["O", 0.582, 0.6648, 0.0879], ["O", 0.9289, 0.3296, 0.9459], ["Zn", 0.8414, 0.783, 0.2725], ["O", 0.9286, 0.9471, 0.5309], ["O", 0.0959, 0.7341, 0.2336], ["Mg", 0.0853, 0.2853, 0.961], ["O", 0.3433, 0.5965, 0.9711], ["O", 0.3506, 0.1194, 0.4308], ["O", 0.3529, 0.2087, 0.1743], ["Zn", 0.7988, 0.1545, 0.7095], ["O", 0.2016, 0.3313, 0.3571], ["Mg", 0.4992, 0.8068, 0.1559], ["Zn", 0.8044, 0.4794, 0.1107], ["Mg", 0.2134, 0.1108, 0.8737], ["Zn", 0.4308, 0.0001, 0.3646], ["Zn", 0.2945, 0.2836, 0.7664], ["O", 0.6461, 0.9331, 0.4909], ["O", 0.9511, 0.3488, 0.4345], ["O", 0.7175, 0.0181, 0.6946], ["O", 0.3319, 0.7699, 0.53], ["O", 0.4855, 0.8527, 0.3314], ["Zn", 0.6814, 0.5574, 0.8752], ["O", 0.087, 0.1574, 0.4594], ["Zn", 0.7735, 0.9084, 0.5938], ["O", 0.2341, 0.4876, 0.1907], ["Mg", 0.4978, 0.5461, 0.4482], ["Zn", 0.1618, 0.4911, 0.7462], ["O", 0.3184, 0.2501, 0.6066], ["O", 0.7744, 0.316, 0.6654], ["O", 0.2462, 0.9406, 0.1045], ["Zn", 0.2124, 0.2523, 0.4905], ["O", 0.3535, 0.7292, 0.1952], ["Mg", 0.2276, 0.6501, 0.5753], ["O", 0.529, 0.5261, 0.2821], ["Zn", 0.2303, 0.4875, 0.014], ["O", 0.953, 0.5494, 0.0852], ["O", 0.1481, 0.7558, 0.9967], ["O", 0.4384, 0.995, 0.6724], ["O", 0.766, 0.5171, 0.2654], ["O", 0.8038, 0.1585, 0.4233], ["O", 0.5813, 0.2974, 0.7943], ["O", 0.4915, 0.4081, 0.54], ["Zn", 0.0274, 0.2817, 0.7158], ["O", 0.716, 0.441, 0.974], ["Zn", 0.8826, 0.2707, 0.1166], ["O", 0.8828, 0.7991, 0.113], ["Zn", 0.327, 0.0793, 0.5971], ["O", 0.2525, 0.9064, 0.3567], ["Mg", 0.3516, 0.7611, 0.3639], ["Mg", 0.6491, 0.1624, 0.3995], ["Zn", 0.646, 0.401, 0.2794], ["O", 0.6346, 0.9098, 0.13], ["O", 0.7815, 0.1666, 0.8699], ["O", 0.0291, 0.3172, 0.1803], ["O", 0.3437, 0.595, 0.395], ["Mg", 0.5076, 0.1911, 0.2157], ["O", 0.4461, 0.8306, 0.9959], ["O", 0.5759, 0.1829, 0.5459], ["O", 0.8051, 0.5219, 0.5183], ["O", 0.6843, 0.7468, 0.3364], ["O", 0.8242, 0.9553, 0.9505], ["Zn", 0.2004, 0.8427, 0.2181], ["Mg", 0.4544, 0.2576, 0.467], ["O", 0.4791, 0.3977, 0.0048], ["Mg", 0.647, 0.9231, 0.3016], ["O", 0.5432, 0.182, 0.0523], ["Zn", 0.0179, 0.7045, 0.1008], ["O", 0.3628, 0.1915, 0.8781], ["Mg", 0.0475, 0.2561, 0.3355], ["Mg", 0.22, 0.4907, 0.3687], ["Mg", 0.4194, 0.9181, 0.8533], ["O", 0.8329, 0.5241, 0.802], ["O", 0.5331, 0.5589, 0.806], ["O", 0.9474, 0.1664, 0.6525], ["Zn", 0.8889, 0.8131, 0.9528], ["Mg", 0.3691, 0.6225, 0.8092], ["Zn", 0.6094, 0.3157, 0.6344], ["O", 0.4492, 0.7692, 0.7672], ["Mg", 0.7809, 0.3327, 0.8573], ["O", 0.1435, 0.1212, 0.2454], ["Zn", 0.0425, 0.0977, 0.1333], ["Zn", 0.5745, 0.0258, 0.0497], ["Zn", 0.0567, 0.4402, 0.5117], ["O", 0.6896, 0.721, 0.8405], ["Mg", 0.4803, 0.4129, 0.8388], ["Zn", 0.1959, 0.8624, 0.5088], ["O", 0.5638, 0.0656, 0.2979], ["Zn", 0.9081, 0.1038, 0.9461], ["Zn", 0.375, 0.5704, 0.2334], ["Zn", 0.0542, 0.481, 0.1953], ["O", 0.0543, 0.5238, 0.3563], ["O", 0.1012, 0.7345, 0.5144]]}, "structure_after_r2scan": {"lattice_angstrom": [[11.713, -0.125, -0.146], [-0.125, 12.462, 0.068], [-0.146, 0.068, 11.969]], "sites_fractional": [["Zn", 0.6489, 0.6275, 0.2343], ["Mg", 0.0386, 0.0624, 0.5902], ["O", 0.3314, 0.4356, 0.7659], ["O", 0.0656, 0.1212, 0.9729], ["Mg", 0.3748, 0.2694, 0.0217], ["Zn", 0.2625, 0.0837, 0.1704], ["Mg", 0.3149, 0.7238, 0.0428], ["Mg", 0.5878, 0.6861, 0.7075], ["O", 0.1421, 0.2355, 0.7972], ["O", 0.5576, 0.2851, 0.3382], ["O", 0.2152, 0.4853, 0.5489], ["Zn", 0.5242, 0.1684, 0.8639], ["O", 0.5502, 0.0183, 0.8963], ["O", 0.8973, 0.7164, 0.402], ["O", 0.8112, 0.7578, 0.6145], ["O", 0.7352, 0.3252, 0.1659], ["O", 0.5819, 0.6647, 0.5407], ["Zn", 0.6269, 0.3231, 0.0395], ["Zn", 0.5802, 0.035, 0.6017], ["Zn", 0.5644, 0.7933, 0.4539], ["Mg", 0.1919, 0.0592, 0.4003], ["O", 0.8177, 0.9363, 0.2836], ["Mg", 0.7534, 0.6693, 0.4802], ["O", 0.2191, 0.331, 0.0276], ["Zn", 0.3552, 0.4216, 0.6057], ["O", 0.0197, 0.4358, 0.6703], ["Zn", 0.9524, 0.4907, 0.9073], ["Zn", 0.1812, 0.8952, 0.9656], ["O", 0.8803, 0.0998, 0.1202], ["Mg", 0.216, 0.3131, 0.1961], ["Zn", 0.7058, 0.0012, 0.8564], ["O", 0.9729, 0.7537, 0.8366], ["O", 0.1129, 0.5269, 0.893], ["Mg", 0.9553, 0.7922, 0.5345], ["Zn", 0.8742, 0.2465, 0.5279], ["Zn", 0.8735, 0.4816, 0.3814], ["Zn", 0.5771, 0.761, 0.9414], ["O", 0.1895, 0.0, 0.5743], ["Mg", 0.8081, 0.9479, 0.119], ["Mg", 0.1188, 0.6829, 0.8501], ["Zn", 0.8711, 0.0198, 0.4013], ["Mg", 0.0475, 0.6742, 0.3712], ["Zn", 0.4935, 0.5454, 0.0405], ["O", 0.2307, 0.6473, 0.7298], ["Zn", 0.4096, 0.8469, 0.6416], ["Mg", 0.8409, 0.698, 0.7612], ["Zn", 0.8491, 0.4679, 0.6498], ["O", 0.2586, 0.9653, 0.8561], ["O", 0.5876, 0.6635, 0.0833], ["O", 0.9375, 0.3342, 0.8869], ["Zn", 0.8408, 0.7819, 0.2696], ["O", 0.9332, 0.9486, 0.5326], ["O", 0.1016, 0.7232, 0.2332], ["Mg", 0.0816, 0.2803, 0.9509], ["O", 0.3485, 0.5905, 0.9701], ["O", 0.356, 0.1139, 0.4326], ["O", 0.3474, 0.2083, 0.1735], ["Zn", 0.7911, 0.1518, 0.7111], ["O", 0.2067, 0.3305, 0.3626], ["Mg", 0.5083, 0.8041, 0.1557], ["Zn", 0.8107, 0.4689, 0.1101], ["Mg", 0.2055, 0.1081, 0.8743], ["Zn", 0.4351, 0.0018, 0.365], ["Zn", 0.2928, 0.2814, 0.7666], ["O", 0.6419, 0.932, 0.4884], ["O", 0.9484, 0.3485, 0.4343], ["O", 0.7191, 0.0114, 0.696], ["O", 0.3427, 0.779, 0.5223], ["O", 0.4818, 0.8615, 0.3256], ["Zn", 0.6915, 0.5595, 0.8758], ["O", 0.0848, 0.161, 0.4719], ["Zn", 0.7752, 0.9087, 0.5925], ["O", 0.2313, 0.4839, 0.193], ["Mg", 0.4991, 0.5474, 0.451], ["Zn", 0.1653, 0.4954, 0.7395], ["O", 0.3311, 0.2462, 0.6075], ["O", 0.7769, 0.3168, 0.6659], ["O", 0.1811, 0.9655, 0.1106], ["Zn", 0.2101, 0.256, 0.5011], ["O", 0.3646, 0.7217, 0.1957], ["Mg", 0.2435, 0.649, 0.5626], ["O", 0.5268, 0.5244, 0.285], ["Zn", 0.2281, 0.4853, 0.0101], ["O", 0.957, 0.5422, 0.0762], ["O", 0.1553, 0.7488, 0.9974], ["O", 0.4408, 0.9924, 0.6779], ["O", 0.7665, 0.5167, 0.2591], ["O", 0.819, 0.1608, 0.4028], ["O", 0.5827, 0.3006, 0.798], ["O", 0.4969, 0.4062, 0.5377], ["Zn", 0.0014, 0.2921, 0.7371], ["O", 0.7252, 0.4346, 0.9668], ["Zn", 0.8675, 0.2424, 0.1715], ["O", 0.8899, 0.7969, 0.1105], ["Zn", 0.3317, 0.0804, 0.6006], ["O", 0.2403, 0.9118, 0.3522], ["Mg", 0.3431, 0.7678, 0.3527], ["Mg", 0.6559, 0.1669, 0.3976], ["Zn", 0.6408, 0.4046, 0.2828], ["O", 0.636, 0.9144, 0.131], ["O", 0.7676, 0.1644, 0.8721], ["O", 0.017, 0.3181, 0.1891], ["O", 0.3387, 0.6013, 0.4016], ["Mg", 0.5074, 0.193, 0.2161], ["O", 0.4407, 0.8265, 0.9959], ["O", 0.5863, 0.1818, 0.5467], ["O", 0.7953, 0.5227, 0.5122], ["O", 0.6775, 0.7474, 0.3304], ["O", 0.8284, 0.9562, 0.951], ["Zn", 0.1612, 0.8583, 0.2213], ["Mg", 0.4546, 0.2544, 0.4691], ["O", 0.4804, 0.3974, 0.0069], ["Mg", 0.6491, 0.9283, 0.3039], ["O", 0.5444, 0.1849, 0.0539], ["Zn", 0.0189, 0.6935, 0.0963], ["O", 0.3595, 0.1896, 0.8817], ["Mg", 0.0458, 0.2525, 0.3417], ["Mg", 0.2203, 0.4862, 0.3721], ["Mg", 0.4197, 0.921, 0.8548], ["O", 0.8357, 0.5423, 0.7922], ["O", 0.5379, 0.5597, 0.8013], ["O", 0.942, 0.1667, 0.6571], ["Zn", 0.8941, 0.819, 0.9485], ["Mg", 0.3777, 0.6243, 0.8098], ["Zn", 0.6103, 0.317, 0.6336], ["O", 0.4615, 0.771, 0.771], ["Mg", 0.7682, 0.3243, 0.8462], ["O", 0.1304, 0.1278, 0.2575], ["Zn", 0.044, 0.0803, 0.1298], ["Zn", 0.5777, 0.0341, 0.0581], ["Zn", 0.0564, 0.4379, 0.5147], ["O", 0.6975, 0.7221, 0.845], ["Mg", 0.4847, 0.4165, 0.8399], ["Zn", 0.1998, 0.8633, 0.5119], ["O", 0.57, 0.0699, 0.2943], ["Zn", 0.8987, 0.1087, 0.9503], ["Zn", 0.3712, 0.5719, 0.2374], ["Zn", 0.0509, 0.4753, 0.197], ["O", 0.0521, 0.522, 0.3583], ["O", 0.1076, 0.7339, 0.513]]}, "run_times": ["r²SCAN and HSE06 on the channel's crystal in our DFT code (8 atoms): 8 s on 16 vCPUs (Intel Xeon).", "melt, quench and vibrations of the glass with PET-MAD, 6 runs (140 atoms): 3,059 to 4,042 s each on 4 vCPUs (AMD EPYC).", "r²SCAN relaxation of the glass in our DFT code, 6 runs (140 atoms): 159 to 764 s each on 16 vCPUs (AMD EPYC, Intel Xeon).", "levels of the glass in our DFT code, once with HSE06 and twice with dielectric-dependent PBE0, 6 runs (140 atoms): 605 to 1,237 s each on 16 vCPUs (AMD EPYC, Intel Xeon).", "melt and quench of the insulator on the channel with PET-MAD, 10 runs (310 atoms): 1,336 to 2,126 s each on 16 vCPUs (AMD EPYC).", "r²SCAN relaxation of the stack in our DFT code, 10 runs (406 atoms): 309 to 1,459 s each on 16 vCPUs (AMD EPYC, Intel Xeon)."]}